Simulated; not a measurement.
{"formula": "C10H8Cl2F4Hg2O2", "space_group": "P-1", "property": "orbital make-up of the electronic states", "method": {"name": "r²SCAN+rVV10, with Löwdin's projections of the states", "program": "our DFT code", "known_error": "In our tests on 61 crystals, our DFT code and VASP agreed within 0.05 eV on a centre and 1 point on a share nine times in ten, but another choice of orbitals often changes a share by 10 to 60% of itself, and typically moves a centre by 0.1 eV, or by 0.3 for an early metal's d and 0.7 for a metal's p."}, "notes": ["Our DFT code projects the states on free atoms' orbitals, made orthogonal by Löwdin's method, and our own script averages over energy, so counts and shares are approximate.", "A shell's centre is the mean energy of the middle 80% of its filled states, over all its element's atoms, and its marks are the means around their 10% and 90% points. Its count includes its share of the bonds, so a formally empty shell has one too.", "What a shell has below the lowest energy that is counted, as in the 2s bands of N, O and F, is left out, so its count can be short.", "Energies are from the valence-band top, and states are counted down to −12 eV, or −17 for Hg 5d. A shell may have gaps between its marks, so its centre is a mean and needn't be a level. Weight in a distant band can pull a mark far out, and the centre too.", "The shares of the highest filled and the lowest empty state are means over any states that are degenerate with them. Those within 0.3 eV can differ, since a flatter band nearby can outweigh that state.", "These states are calculated without spin–orbit coupling, which would split Hg 5d.", "The remaining notes are on the crystal's structure and ground state.", "In a crystal of molecules, the gap in r²SCAN+rVV10 was typically 35 to 45% narrower than by G₀W₀ in our tests."], "caution": "Some of these results are doubtful; see the notes after them.", "values": {"filled_shells": {"Hg 5d": {"electrons_per_atom": 9.8, "centre_eV": -5.39, "lower_mark_eV": -6.6, "upper_mark_eV": -4.1}, "H 1s": {"electrons_per_atom": 0.7, "centre_eV": -4.49, "lower_mark_eV": -9.2, "upper_mark_eV": -2.1}, "C 2p": {"electrons_per_atom": 2.6, "centre_eV": -4.69, "lower_mark_eV": -9.2, "upper_mark_eV": -0.6}, "O 2p": {"electrons_per_atom": 4.5, "centre_eV": -3.71, "lower_mark_eV": -7.8, "upper_mark_eV": -0.8}, "Cl 3p": {"electrons_per_atom": 5.6, "centre_eV": -1.59, "lower_mark_eV": -4.0, "upper_mark_eV": -0.7}, "F 2p": {"electrons_per_atom": 5.2, "centre_eV": -5.81, "lower_mark_eV": -9.0, "upper_mark_eV": -3.0}}, "shares_within_0.3_eV_of_the_valence_band_top_percent": {"C 2p": 72, "F 2p": 19, "Cl 3p": 5, "Hg 5d": 2, "O 2p": 1, "the rest": 2}, "shares_within_0.3_eV_of_the_conduction_band_bottom_percent": {"C 2p": 31, "Cl 3p": 10, "F 2p": 4, "Hg 5d": 4, "H 1s": 1, "O 2p": 1, "the rest": 49}, "shares_of_the_highest_filled_state_percent": {"C 2p": 72, "F 2p": 18, "Cl 3p": 5, "Hg 5d": 2, "the rest": 2}, "shares_of_the_lowest_empty_state_percent": {"C 2p": 20, "Cl 3p": 11, "Hg 5d": 5, "F 2p": 5, "H 1s": 2, "O 2p": 1, "the rest": 57}}, "structure": {"cell": {"a": 7.491, "b": 9.742, "c": 10.852, "alpha": 70.33, "beta": 88.86, "gamma": 67.39}, "sites": [["Hg", "2i", 0.1154, 0.272, 0.1263], ["Hg", "2i", 0.3623, 0.8875, 0.9436], ["H", "2i", -0.0049, 0.7634, 0.187], ["H", "2i", 0.1577, 0.5493, 0.475], ["H", "2i", 0.1113, 0.1978, 0.6734], ["H", "2i", 0.25, 0.6865, 0.3742], ["H", "2i", 0.2645, 0.5219, 0.3325], ["H", "2i", 0.2429, 0.594, 0.7085], ["H", "2i", 0.4308, 0.4645, 0.8441], ["H", "2i", 0.5498, 0.5586, 0.3121], ["C", "2i", 0.019, 0.29, 0.7097], ["C", "2i", 0.1755, 0.6101, 0.3739], ["C", "2i", 0.2516, 0.3597, 0.7941], ["C", "2i", 0.3043, 0.876, 0.6814], ["C", "2i", 0.3223, 0.215, 0.3792], ["C", "2i", 0.3396, 0.8584, 0.5605], ["C", "2i", 0.3569, 0.1997, 0.2578], ["C", "2i", 0.3499, 0.4727, 0.758], ["C", "2i", 0.4515, 0.8486, 0.7729], ["C", "2i", 0.471, 0.1879, 0.4702], ["O", "2i", 0.1172, 0.3961, 0.6981], ["O", "2i", 0.291, 0.2456, 0.8975], ["Cl", "2i", 0.1786, 0.612, 0.0141], ["Cl", "2i", 0.2391, 0.9352, 0.131], ["F", "2i", 0.1182, 0.9199, 0.7075], ["F", "2i", 0.141, 0.2575, 0.4141], ["F", "2i", 0.1945, 0.8863, 0.4745], ["F", "2i", 0.4344, 0.2052, 0.586]], "relaxed_in": "r²SCAN+rVV10", "starting_structure": "a measured one from the Crystallography Open Database"}, "ground_state": {"method": "r²SCAN+rVV10", "program": "our DFT code", "energy_above_hull_meV_per_atom": 314, "magnetic_order": "none"}, "notes_on_the_results": {"notes": ["The rest of the states lies in shells that aren't named, such as most elements' outer s, or in no orbital, as between the atoms. At the conduction-band bottom it is so large that the named shells are a poor description. Most metals' empty p shells aren't projected on, so their neighbours' counts and shares take in part of that weight.", "The remaining notes are on the crystal's structure and ground state.", "The crystal's relaxation moved far from the starting structure.", "Its volume ends 7% smaller than in the measured structure from which it began. The calculation leaves out thermal and zero-point expansion."]}, "run_times": {"this_property": ["Our DFT code, r²SCAN+rVV10 single point with density of states (56 atoms, 36 k-points, 336-point k-mesh for the density of states): 4.2 min on 16 vCPUs (Intel Xeon)."]}}